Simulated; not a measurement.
{"formula": "RhCuZn2", "space_group": "I4/mmm", "property": "orbital make-up of the electronic states", "method": {"name": "r²SCAN, with Löwdin's projections of the states", "program": "our DFT code", "known_error": "In our tests on 61 crystals, our DFT code and VASP agreed within 0.05 eV on a centre and 1 point on a share nine times in ten, but another choice of orbitals often changes a share by 10 to 60% of itself, and typically moves a centre by 0.1 eV, or by 0.3 for an early metal's d and 0.7 for a metal's p."}, "notes": ["Our DFT code projects the states on free atoms' orbitals, made orthogonal by Löwdin's method, and our own script averages over energy, so counts and shares are approximate.", "A shell's centre is the mean energy of the middle 80% of its filled states, over all its element's atoms, and its marks are the means around their 10% and 90% points. Its count includes its share of the bonds, so a formally empty shell has one too.", "In our tests against measurement (in arXiv:1505.05245 and arXiv:2007.11150), r²SCAN put the d states of Zn and Cd 1.6 to 3.2 eV too high.", "Energies are from the Fermi level, and states are counted down to −12 eV, or −17 for Zn 3d. A shell may have gaps between its marks, so its centre is a mean and needn't be a level. Weight in a distant band can pull a mark far out, and the centre too.", "Densities of states are of both spins, and are converged to about 5%, except beside narrow peaks and in dips. Those at the Fermi level are averaged over about 0.1 eV, so beside a steep edge they take in its tail."], "caution": "Some of these results are doubtful; see the notes after them.", "structure": {"cell": {"a": 3.907, "c": 6.768}, "sites": [["Rh", "2a", 0, 0, 0], ["Cu", "2b", 0, 0, 0.5], ["Zn", "4d", 0, 0.5, 0.25]], "relaxed_in": "r²SCAN", "starting_structure": "a calculated one from the Open Quantum Materials Database"}, "values": {"filled_shells": {"Rh 4d": {"electrons_per_atom": 8.9, "centre_eV": -2.4, "lower_mark_eV": -5.1, "upper_mark_eV": -1.0}, "Cu 3d": {"electrons_per_atom": 9.8, "centre_eV": -3.29, "lower_mark_eV": -4.4, "upper_mark_eV": -2.1}, "Zn 3d": {"electrons_per_atom": 10.0, "centre_eV": -7.48, "lower_mark_eV": -7.9, "upper_mark_eV": -6.7}}, "states_at_the_fermi_level_per_eV_per_atom": 0.25, "mean_states_per_eV_per_atom_in_ranges_from_the_fermi_level": {"−1.5 to 0 eV": 0.48, "−0.3 to 0 eV": 0.26, "0 to 0.3 eV": 0.25, "0 to 1.5 eV": 0.31}, "shares_at_the_fermi_level_percent": {"Rh 4d": 34, "Cu 3d": 6, "Zn 3d": 2, "the rest": 58}, "states_at_the_fermi_level_per_eV_per_atom_of_its_element": {"Rh 4d": 0.35, "Cu 3d": 0.058, "Zn 3d": 0.009}}, "ground_state": {"method": "r²SCAN", "program": "our DFT code", "energy_above_hull_meV_per_atom": 38, "magnetic_order": "none"}, "notes_on_the_results": {"notes": ["Within 1.5 eV of the Fermi level the density of states, per eV and atom and averaged over about 0.1 eV, is highest (1.04) at the lower end of that range. Within 1.5 eV of the Fermi level it is lowest (0.25) at +0.25 eV.", "The rest of the states lies in shells that aren't named, such as most elements' outer s, or in no orbital, as between the atoms. At the Fermi level it is so large that the named shells are a poor description. Most metals' empty p shells aren't projected on, so their neighbours' counts and shares take in part of that weight.", "The remaining notes are on the crystal's structure and ground state.", "The crystal lies 38 meV per atom above another structure of this formula, one from OQMD in space group P4/mmm."]}, "run_times": {"this_property": ["Our DFT code, r²SCAN single point with density of states (4 atoms, 11×11×11 k-mesh, 19×19×19 k-mesh for the density of states): 21 s on 4 vCPUs (AMD EPYC)."]}}